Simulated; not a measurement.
{"formula": "CaYCuTeSe2", "space_group": "Cmcm", "property": "point defect", "of": {"defect": "Te vacancy"}, "method": {"name": "r²SCAN+rVV10 supercell at one k-point, searched from several starting structures in PBEsol, corrected for its size, and set against HSE06's band edges", "program": "VASP 6.6.1, with our DFT code for the band edges and the permittivity, and pydefect 0.10.1 for the correction", "known_error": "Seven anion vacancies' levels were 0.6 eV from measured ones on average; formation energies were 0.5 eV off for Schottky and Frenkel pairs, nearly all in halides, and a like calculation of neutral oxygen vacancies was 0.8 eV off."}, "notes": ["Charges from +2 to 0 were calculated, in a supercell of 60 atoms whose images lie 11.1 Å apart. There, at one mean-value k-point, away from Γ, VASP relaxed six defect structures with PBEsol, and then, with r²SCAN+rVV10, the best at each charge that the defect held. A relaxation stops, often at its first step in the second functional, once it is predicted to gain under 4 meV more in the first or 8 meV in the second, and that gain is counted. One that runs out of steps may have up to 50 meV left. The size correction (after Kumagai and Oba) uses a static permittivity of 13.1 to 17.3 by axis.", "The remaining notes are on the crystal's structure and ground state.", "r²SCAN+rVV10 puts Cu's and Ag's filled d levels too high, so such a compound's gap is typically 0.6 to 1.1 eV too narrow, and can close."], "caution": "Some of these results are doubtful; see the notes after them.", "structure": {"cell": {"a": 4.034, "b": 13.549, "c": 11.07}, "sites": [["Ca", "4c", 0, 0.2187, 0.25], ["Y", "4a", 0, 0, 0], ["Cu", "4c", 0, 0.5242, 0.25], ["Te", "4c", 0, 0.9013, 0.25], ["Se", "8f", 0, 0.3648, 0.5766]], "relaxed_in": "r²SCAN+rVV10", "starting_structure": "a calculated one from the Open Quantum Materials Database"}, "values": {"host_band_gap_eV": 1.47, "stable_charges": [2, 0], "further_charges_may_be_stable": true, "transition_levels": [{"charges": "+2/0", "above_valence_band_eV": 0.41, "below_conduction_band_eV": 1.05}], "formation_energy_with_fermi_level_at_valence_band_top_eV": {"+2": 2.09, "+1": 2.65, "0": 2.92}, "formation_energy_with_fermi_level_in_mid_gap_eV": 2.92, "growth_for_these_energies": {"favours_the_defect": "most", "chemical_potentials_from_elements_at_0_K_eV": {"Te": -0.19}, "in_equilibrium_with": ["the phases into which the crystal would decompose, in its place", "elemental Cu", "solid Cu₇Te₄ from OQMD"]}, "capture_of_a_carrier": {"charge_before": 2, "captures": "electron", "zero_phonon_line_eV": 0.91, "relaxation_energy_eV": 0.45, "mean_phonon_energy_meV": 14, "huang_rhys_factor": 31.3, "classical_barrier_to_nonradiative_capture_eV": 0.12, "emission_peak_if_radiative_eV": 0.46, "emission_width_at_300_K_eV": 0.36}}, "ground_state": {"method": "r²SCAN+rVV10", "program": "our DFT code", "energy_above_hull_meV_per_atom": 41, "magnetic_order": "none"}, "notes_on_the_results": {"notes": ["Aligned by the mean electrostatic potential, HSE06's valence-band top lies 0.36 eV below r²SCAN+rVV10's, and its conduction-band bottom 0.11 eV above r²SCAN+rVV10's, whose gap is 1.00 eV with the supercell's settings. These values leave out spin–orbit coupling, which narrows the ground state's gap by 0.07 eV. Unless it is said below, a deep level stays put while those edges move, so its depth changes by that edge's shift.", "The level (+2/0) takes more than one electron at once (negative U), and there the charge +1 lies 0.14 eV higher.", "At a charge of +2, its 2 nearest Cu (at first 2.62 Å away) move about 0.3 Å outwards, and its 2 nearest Y (at first 3.07 Å away) move about 0.1 Å outwards. At a charge of 0, its 2 nearest Cu (at first 2.62 Å away) move about 0.65 Å inwards, and its 2 nearest Y (at first 3.07 Å away) move by under 0.05 Å on average.", "These energies put the crystal 41 meV per atom above its competing phases of other formulas, so it is taken as level with them, which narrows the chemical potentials' range or fixes them.", "At a charge of +2 the defect can capture an electron from the conduction-band bottom, which frees 0.91 eV. The atoms then move, by 4.8 amu^½ Å in mass-weighted distance, and give 0.45 eV to phonons, so the emission peaks at 0.46 eV. Of that relaxation, 0.12 eV is the correction for the cell's size, mostly for the ions' polarisation beyond it. The motion and its forces are only those within the cell. By the forces that set off that motion, the phonons' mean energy is 14 meV, and so the Huang–Rhys factor is 31. That makes the band 0.19 eV wide at half its height in the cold, and 0.36 eV at 300 K. The two states' parabolas cross 0.12 eV up, which is the classical barrier to capture without light. Any error in HSE06's gap passes into these energies. This capture is at the level (+2/+1), 0.56 eV above the valence-band top and 0.91 eV below the conduction-band bottom. That isn't among the levels above, since the state at a charge of +1 misses being stable by 0.14 eV where it comes nearest. In that state, with one unpaired electron and 53% of the atoms' spin on two Y and two Cu, its 2 nearest Cu (at first 2.62 Å away) move about 0.05 Å inwards, and its 2 nearest Y (at first 3.07 Å away) move by under 0.05 Å on average. Stiff modes rule the phonons' mean energy, so the Huang–Rhys factor is a lower bound. In our tests in GaN, this method's emission peaks were 0.15 to 0.9 eV too low.", "No run was made at a negative charge, since the search stops where PBEsol shows no level of the defect's own for more electrons, so such a state isn't ruled out."]}, "run_times": {"this_property": ["Our DFT code, r²SCAN single point, 2 runs (12 atoms): 12 s (40 k-points) and 36 s (144 k-points) on 4 vCPUs (AMD EPYC).", "Our DFT code, r²SCAN single point with band energies, 2 runs (12 atoms, 40 k-points): 16 s (bands at 4 k-points) and 27 s (bands at 52 k-points) on 4 vCPUs (AMD EPYC).", "Our DFT code, HSE06 single point with band energies (12 atoms, 81 k-points, bands at 1 k-point): 2.6 min on 16 vCPUs (AMD EPYC).", "Our DFT code, r²SCAN single point with band energies (12 atoms, 96 k-points, bands at 4 k-points): 21 s on 4 vCPUs (Intel Xeon).", "Our DFT code, r²SCAN DFPT Γ-point phonons, permittivity and Born charges with their ground state (12 atoms, 96 k-points, further k-points of its own for the field's response): 2.7 min on 16 vCPUs (Intel Xeon).", "pydefect, finite-size charge corrections, 8 runs: 2 to 4 s each on 4 vCPUs, summing to 21 s.", "Its runs, timed or not, include those on the perfect crystal, and any on an element, but not those behind its hull of competing phases."]}}